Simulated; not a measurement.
{"formula": "SnO2", "space_group": "Pbcn", "property": "point defect", "of": {"defect": "Al on Sn's site"}, "method": {"name": "DD-RSH-CAM supercell at one k-point, with the atoms held where r²SCAN left them after a search in PBEsol, and corrected for its size", "program": "VASP 6.6.1, with our DFT code for the band gap and the permittivities, and pydefect 0.10.1 for the correction", "known_error": "Four deep acceptors' levels were 0.4 to 1.2 eV deeper than measured."}, "notes": ["Charges from +3 to −1 were calculated, in a supercell of 96 atoms whose images lie 11.1 Å apart. There, at one mean-value k-point, away from Γ, VASP relaxed 16 defect structures with PBEsol, and then, with r²SCAN, the best at each charge that the defect held. A relaxation stops, often at its first step in the second functional, once it is predicted to gain under 4 meV more in the first or 8 meV in the second, and that gain is counted. One that runs out of steps may have up to 50 meV left. The size correction (after Kumagai and Oba) uses a static permittivity of 11.4 to 12.0 by axis.", "Each charge's spin was chosen at a k-point that splits degenerate levels, and in PBEsol unless another came close there, so a higher one may be the true one. Only the nearest neighbours are listed, so longer bonds may be left out.", "In our tests on nine oxides of Zn, Cd or main-group metals, DD-RSH-CAM's gap was always wider than the measured one, by 0.7 eV on average. So this gap may be too wide, and levels may lie nearer one edge or both than is given.", "The remaining notes are on the crystal's structure and ground state.", "The gap of an oxide of Zn, Cd, In or tetravalent Sn in r²SCAN is often half the real one."], "caution": "Some of these results are doubtful; see the notes after them.", "structure": {"cell": {"a": 4.731, "b": 5.745, "c": 5.239}, "sites": [["Sn", "4c", 0, 0.1651, 0.25], ["O", "8d", 0.2298, 0.1077, 0.5789]], "relaxed_in": "r²SCAN", "starting_structure": "a calculated one from the Open Quantum Materials Database"}, "values": {"host_band_gap_eV": 4.32, "stable_charges": [0, -1], "further_charges_may_be_stable": true, "transition_levels": [{"charges": "0/-1", "above_valence_band_eV": 2.4, "below_conduction_band_eV": 1.91}]}, "ground_state": {"method": "r²SCAN", "program": "our DFT code", "energy_above_hull_meV_per_atom": 17, "magnetic_order": "none"}, "notes_on_the_results": {"notes": ["VASP then ran DD-RSH-CAM on five of the defect's structures and on the perfect cell, with the atoms held. Those are the states that were stable in r²SCAN or might become so, and the hybrid hasn't tested any other charge. The valence-band top is the perfect cell's highest level, moved by r²SCAN's step from its k-point to the true top, and the gap of 4.3 eV is DD-RSH-CAM's by our DFT code. These values leave out spin–orbit coupling, which hardly changes the ground state's gap. DD-RSH-CAM's share of exact exchange falls from 100% at short range to 24% at long range, which is the inverse of the crystal's electronic permittivity, and is half way between at 0.3 Å.", "The study in r²SCAN has these doubts. At a charge of +2 the last hole lies on the host, is repelled by the defect, and is bound by less than the valence-band top moves from r²SCAN to HSE06, so that charge isn't counted. At a charge of +1, but for the move of the valence-band top to HSE06's, holes are bound hardly more deeply than in the perfect crystal, if at all, and may lie on the host. So that charge isn't counted. By this method a hole also traps itself in the perfect crystal, by 0.66 eV, so no more than the rest of its depth binds it to the defect. Whether a charge more positive than 0 is stable isn't known, since that turns on an energy that this method can't give. The hybrid ran only on its structures, so a level beside a charge of +1 isn't settled here either.", "A charge of +2 isn't counted, since in r²SCAN the last carrier at +2 lies on the host, and is repelled by the defect.", "As the Fermi level rises through the gap, the defect's charge seems to go from +2 to 0, then −1. (+2/0) isn't settled, and came out 1.48 eV above the valence-band top and 2.83 eV below the conduction-band bottom. It takes more than one electron at once (negative U), and there the charge +1 lies 0.46 eV higher. (0/−1) lies 2.40 eV above the valence-band top and 1.91 eV below the conduction-band bottom.", "Counting from the valence-band top, the study from r²SCAN's energies, in HSE06's gap of 3.1 eV, has (+2/+1) at 0.68 eV; (+1/0) unsettled at 0.73 eV; (0/−1) at 1.47 eV. That puts (+2/+1) 2.45 eV and (0/−1) 1.66 eV below HSE06's conduction-band bottom. That study's energy at a charge of 0 isn't plain r²SCAN's, whose self-interaction tends to spread a carrier. The trapped hole's energy is taken from its orbital, as calculated in the same structure without that carrier. Not all of that study's levels are settled.", "At a charge of −1, it has 6 O at 1.94 to 2.00 Å, where Sn had 6 O at 2.04 to 2.11 Å. At a charge of 0, with one unpaired electron and 83% of the atoms' spin on one O, it has 6 O at 1.90 to 2.05 Å, where Sn had 6 O at 2.04 to 2.11 Å. At a charge of +2, with three unpaired electrons and 85% of the atoms' spin on four O, it has 6 O at 1.90 to 1.94 Å, where Sn had 6 O at 2.04 to 2.11 Å.", "At a charge of +1, DD-RSH-CAM leaves a force of 4.0 eV/Å, net of any in the perfect cell, on an atom of a localised state that misses being stable by 0.46 eV, so that state might gain up to some tenths of an eV by relaxing. With self-interaction taken out, the study in r²SCAN traps a hole 1.47 eV from the valence-band top, at a charge of 0. Methods can differ by half an eV or more on such a carrier, even on one structure.", "The remaining notes are on the crystal's structure and ground state.", "The crystal lies 17 meV per atom above another structure of this formula, one from the Materials Project in space group P4_2/mnm."]}, "run_times": {"this_property": ["Our DFT code, r²SCAN DFPT permittivity and Born charges with their ground state (12 atoms, 120 k-points, further k-points of its own for the field's response): 25 s on 16 vCPUs (AMD EPYC).", "Our DFT code, RPA@r²SCAN dielectric matrix at one q-point with its ground state (12 atoms, 4 k-points, 1,278 empty bands, 150 eV screening cutoff): 41 s on 16 vCPUs (Intel Xeon).", "Our DFT code, DD-RSH-CAM single point (12 atoms, 64 k-points): 17 s on 16 vCPUs (AMD EPYC 9R45).", "Our DFT code, DD-RSH-CAM's screened stand-in single point with band energies (12 atoms, 64 k-points, bands at 2 k-points): 84 s on 16 vCPUs (Intel Xeon).", "Our DFT code, r²SCAN single point (12 atoms, 72 k-points): 7 s on 4 vCPUs (Intel Xeon Platinum 8488C).", "Our DFT code, HSE06 single point with band energies (12 atoms, 64 k-points, bands at 2 k-points): 21 s on 16 vCPUs (Intel Xeon 6975P-C).", "Our DFT code, r²SCAN single point with band energies (12 atoms, 128 k-points, bands at 4 k-points): 5 s on 4 vCPUs (AMD EPYC).", "Our DFT code, r²SCAN DFPT Γ-point phonons, permittivity and Born charges with their ground state (12 atoms, 120 k-points, further k-points of its own for the field's response): 2.6 min on 4 vCPUs (Intel Xeon 6975P-C).", "pydefect, finite-size charge corrections, 30 runs: 2 to 4 s each on 4 vCPUs, summing to 73 s.", "Its runs, timed or not, include those on the perfect crystal, and the semilocal search for the defect's structures."]}}